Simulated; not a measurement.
{"formula": "YFeNiP2", "space_group": "I-4m2", "property": "orbital make-up of the electronic states", "method": {"name": "r²SCAN, with Löwdin's projections of the states", "program": "our DFT code", "known_error": "In our tests on 61 crystals, our DFT code and VASP agreed within 0.05 eV on a centre and 1 point on a share nine times in ten, but another choice of orbitals often changes a share by 10 to 60% of itself, and typically moves a centre by 0.1 eV, or by 0.3 for an early metal's d and 0.7 for a metal's p."}, "notes": ["Our DFT code projects the states on free atoms' orbitals, made orthogonal by Löwdin's method, and our own script averages over energy, so counts and shares are approximate.", "A shell's centre is the mean energy of the middle 80% of its filled states, over all its element's atoms, and its marks are the means around their 10% and 90% points. Its count includes its share of the bonds, so a formally empty shell has one too.", "Energies are from the Fermi level, and states are counted down to −12 eV, or −17 for Y 4d and P 3p. A shell may have gaps between its marks, so its centre is a mean and needn't be a level. Weight in a distant band can pull a mark far out, and the centre too.", "Densities of states are of both spins, and are converged to about 5%, except beside narrow peaks and in dips. Those at the Fermi level are averaged over about 0.1 eV, so beside a steep edge they take in its tail.", "The rest of the states lies in shells that aren't named, such as most elements' outer s, or in no orbital, as between the atoms. Most metals' empty p shells aren't projected on, so their neighbours' counts and shares take in part of that weight.", "The d shell of Y is wide enough to take in part of the neighbours' states, so its weight in the filled states and at the Fermi level can be too high.", "The remaining notes are on the crystal's structure and ground state.", "r²SCAN puts the magnetic metals Cr, Fe and Co too low in energy beside many of their compounds, so one that has been made can seem unstable, most of all where that element is among its competing phases.", "r²SCAN can give a metal moments that are too large, or that the real one lacks, and can choose the wrong order."], "caution": "The crystal's structure or ground state is in some doubt; see the notes after the results.", "values": {"filled_shells": {"Y 4d": {"electrons_per_atom": 2.3, "centre_eV": -3.58, "lower_mark_eV": null, "upper_mark_eV": -0.6}, "Fe 3d": {"electrons_per_atom": 7.0, "centre_eV": -2.28, "lower_mark_eV": -4.9, "upper_mark_eV": -0.6}, "Ni 3d": {"electrons_per_atom": 8.9, "centre_eV": -2.75, "lower_mark_eV": -4.9, "upper_mark_eV": -1.2}, "P 3p": {"electrons_per_atom": 3.7, "centre_eV": -5.23, "lower_mark_eV": -7.5, "upper_mark_eV": -2.3}}, "states_at_the_fermi_level_per_eV_per_atom": 0.34, "mean_states_per_eV_per_atom_in_ranges_from_the_fermi_level": {"−1.5 to 0 eV": 0.72, "−0.3 to 0 eV": 0.38, "0 to 0.3 eV": 0.29, "0 to 1.5 eV": 0.44}, "shares_at_the_fermi_level_percent": {"Fe 3d": 38, "Y 4d": 18, "P 3p": 16, "Ni 3d": 15, "the rest": 12}, "states_at_the_fermi_level_per_eV_per_atom_of_its_element": {"Y 4d": 0.31, "Fe 3d": 0.65, "Ni 3d": 0.26, "P 3p": 0.14}}, "structure": {"cell": {"a": 3.861, "c": 9.447}, "sites": [["Y", "2a", 0, 0, 0], ["Fe", "2c", 0, 0.5, 0.25], ["Ni", "2d", 0, 0.5, 0.75], ["P", "4e", 0, 0, 0.3724]], "relaxed_in": "r²SCAN", "starting_structure": "a calculated one from the Open Quantum Materials Database"}, "ground_state": {"method": "r²SCAN", "program": "our DFT code", "energy_above_hull_meV_per_atom": 41, "magnetic_order": "ferromagnetic", "kind_of_order_is_decided_in_this_method": false}, "notes_on_the_results": {"notes": ["Part of Y 4d lies far down, among the s bands, which pull its lower mark down to −10.4 eV, so that isn't given as a value.", "Within 1.5 eV of the Fermi level the density of states, per eV and atom and averaged over about 0.1 eV, is highest (1.39) at −1.10 eV. It stays above half of that from −1.28 to −0.63 eV. Within 1.5 eV of the Fermi level it is lowest (0.23) at +0.40 eV.", "The remaining notes are on the crystal's structure and ground state.", "The magnetic order is undecided, since the lowest states are too close to rank with confidence."]}, "run_times": {"this_property": ["Our DFT code, r²SCAN single point with density of states (5 atoms, 10×10×10 k-mesh, 18×18×18 k-mesh for the density of states, spin-polarised): 36 s on 16 vCPUs (AMD EPYC)."]}}